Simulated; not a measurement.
{"formula": "Rb5I4Br", "space_group": "Immm", "property": "electric field gradients and quadrupole couplings", "method": {"name": "r²SCAN+rVV10", "program": "dft", "known_error": "In our tests on 74 crystals, 83 quadrupole couplings of various elements lay typically 10% from the measured ones, and within 25% four times in five, though small ones can be far off."}, "notes": ["The gradients are for atoms at rest. Vzz is the tensor's principal value of largest size. A coupling is the size of eQVzz/h, for the isotope's tabulated quadrupole moment Q (Stone, IAEA, INDC(NDS)-0833, 2021). A site's number counts its element's sites in the structure's order.", "Spin–orbit coupling is left out, which can move the gradients at and beside I. In our tests it moved some heavy elements' by next to nothing, and Bi's in Bi₂Se₃ by over half.", "The remaining notes are on the crystal's structure and ground state.", "The gap of a halide in r²SCAN+rVV10 is typically 25 to 35% too narrow, by our tests.", "With spin–orbit coupling a gap in r²SCAN+rVV10 is usually too narrow, so it needn't be nearer the real one than the gap without."], "values": {"sites": {"Rb1": {"Vzz_1e21_V_per_m2": 1.41, "asymmetry": 0.22, "isotope": "87Rb", "quadrupole_coupling_size_MHz": 4.54, "highest_NQR_line_MHz": 2.29}, "Rb2": {"Vzz_1e21_V_per_m2": 0.39, "asymmetry": 0.68, "isotope": "87Rb", "quadrupole_coupling_size_MHz": 1.24, "highest_NQR_line_MHz": 0.668}, "Rb3": {"Vzz_1e21_V_per_m2": 0.38, "asymmetry": 0.65, "isotope": "87Rb", "quadrupole_coupling_size_MHz": 1.24, "highest_NQR_line_MHz": 0.663}, "I1": {"Vzz_1e21_V_per_m2": 0.73, "asymmetry": 0.27, "isotope": "127I", "quadrupole_coupling_size_MHz": 12.1, "highest_NQR_line_MHz": 3.59}, "I2": {"Vzz_1e21_V_per_m2": 0.66, "asymmetry": 0.05, "isotope": "127I", "quadrupole_coupling_size_MHz": 11.0, "highest_NQR_line_MHz": 3.31}, "Br": {"Vzz_1e21_V_per_m2": -1.47, "asymmetry": 0.28, "Vzz_axis": "along c", "isotope": "79Br", "quadrupole_coupling_size_MHz": 11.0, "highest_NQR_line_MHz": 5.56}}}, "structure": {"cell": {"a": 5.09, "b": 7.226, "c": 25.522}, "sites": [["Rb", "2a", 0, 0, 0], ["Rb", "4i", 0, 0, 0.2022], ["Rb", "4i", 0, 0, 0.4078], ["I", "4j", 0.5, 0, 0.1001], ["I", "4j", 0.5, 0, 0.3043], ["Br", "2d", 0.5, 0, 0.5]], "relaxed_in": "r²SCAN+rVV10", "starting_structure": "a calculated one from the Alexandria database"}, "ground_state": {"method": "r²SCAN+rVV10", "program": "dft", "energy_above_hull_meV_per_atom": 5, "magnetic_order": "none"}, "notes_on_the_results": {"notes": ["By Löwdin's projections, Br's p orbital along the axis of Vzz holds 1.94 electrons, and the two across it 1.93 each on average. These counts move charge from anions to cations, so they compare only between sites with like neighbours, and to about 0.03 electron. In our tests an imbalance of under 0.2 electron followed the gradient poorly."]}, "run_times": {"this_property": ["r²SCAN+rVV10 single point with electric field gradients (10 atoms, 80 k-points): 39 s on 4 vCPUs (Intel Xeon).", "r²SCAN+rVV10 single point (10 atoms, 80 k-points): 56 s on 4 vCPUs (Intel Xeon).", "Together these used 6.3 vCPU-minutes."]}}